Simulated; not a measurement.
{"formula": "La3PdGa10", "space_group": "Pmmm", "property": "relaxed structure and formation energy", "method": {"name": "r²SCAN", "program": "dft", "known_error": "On alloys and other crystals with few anions or none in our tests, it missed measured formation enthalpies by 0.05 eV per atom and volumes by 1.5% on average. Its competing phases and elements may have used any of our builds. Put on one zero, their energies agreed within 0.13 meV per atom in nine of ten, but about one magnetic run in fifty ended in another state."}, "notes": ["A learned potential took the relaxation's first steps, and DFT finished it. No distortion of lower symmetry was looked for, except any that an order of spins or orbitals brings, so the crystal may be unstable against one.", "The hull is built from a list of measured and predicted phases of these elements, in the same method. Most of those were relaxed by a learned potential and then loosely by DFT, which in a few left the potential's cell as it was.", "In our tests the cohesive energies of 22 transition metals missed by 0.4 eV per atom on average, and a compound carries its elements' errors in proportion.", "The states at the Fermi level are averaged over about 0.1 eV.", "A label such as La1 counts that element's sites, in the structure's order.", "The formation energy is relative to double hcp La, fcc Pd (ferromagnetic in r²SCAN, unlike the real metal; the moments lower that metal by about 10 meV per Pd atom) and α-Ga.", "Our list of phases has no other structure of this formula, so none was compared."], "values": {"formation_energy_eV_per_atom": -0.702, "energy_above_hull_meV_per_atom": 0, "cohesive_energy_eV_per_atom": 3.87, "band_gap_eV": 0.0, "states_at_fermi_level_per_eV_per_atom": 0.32, "unenhanced_sommerfeld_coefficient_mJ_per_K2_per_mol_of_atoms": 0.75, "density_g_per_cm3": 6.9, "volume_Å3_per_atom": 20.98, "magnetic_order": "none", "dimensions_of_bonding": 3, "is_polar": false, "nearest_neighbours_Å": {"Ga–Ga": 2.44, "Pd–Ga": 2.56, "La–Ga": 3.25}, "neighbours": {"La1": "12 Ga (4 at 3.27 and 8 at 3.33 Å)", "La2": "14 Ga at 3.25 to 3.43 Å", "Pd": "8 Ga (4 at 2.56 and 4 at 2.58 Å) [cube]", "Ga1 and Ga5": "2 Pd at 2.56 to 2.58 Å, 7 Ga (3 at 2.62 to 2.70 and 4 at 3.10 Å) and 2 La at 3.27 to 3.30 Å", "Ga2 and Ga4": "3 Ga at 2.44 to 2.48 Å and 6 La at 3.27 to 3.43 Å", "Ga3": "5 Ga (1 at 2.44, 2 at 2.62 and 2 at 2.64 Å) and 4 La at 3.25 Å"}, "shortest_distances_of_other_pairs_Å": {"La–Pd": 3.8}, "lowest_mixture_of_other_formulas": [{"formula": "La2PdGa7", "space_group": "P4mm", "share_of_atoms": 0.635, "formation_energy_eV_per_atom": -0.704, "structure_is_by_analogy": true}, {"formula": "La3Ga8", "space_group": "Immm", "share_of_atoms": 0.262, "formation_energy_eV_per_atom": -0.727, "structure_is_from": "Alexandria"}, {"formula": "La2PdGa10", "space_group": "I4/mmm", "share_of_atoms": 0.103, "formation_energy_eV_per_atom": -0.587, "structure_is_by_analogy": true}], "energy_above_that_mixture_meV_per_atom": -4}, "structure": {"cell": {"a": 4.34, "b": 4.416, "c": 15.322}, "sites": [["La", "1a", 0, 0, 0], ["La", "2s", 0.5, 0, 0.252], ["Pd", "1d", 0.5, 0, 0.5], ["Ga", "2q", 0, 0, 0.4118], ["Ga", "2r", 0, 0.5, 0.1575], ["Ga", "2r", 0, 0.5, 0.3168], ["Ga", "2t", 0.5, 0.5, 0.0808], ["Ga", "2t", 0.5, 0.5, 0.4125]], "relaxed_in": "r²SCAN", "before_relaxation": {"source": "a calculated one, made by putting other elements into a structure from the Materials Project or the Crystallography Open Database and relaxing it with the learned potential PET-OMat", "space_group": "Pmmm", "cell": {"a": 4.384, "b": 4.442, "c": 15.451}, "sites": [["La", "1a", 0, 0, 0], ["La", "2s", 0.5, 0, 0.2523], ["Pd", "1d", 0.5, 0, 0.5], ["Ga", "2q", 0, 0, 0.4117], ["Ga", "2r", 0, 0.5, 0.1571], ["Ga", "2r", 0, 0.5, 0.3163], ["Ga", "2t", 0.5, 0.5, 0.0807], ["Ga", "2t", 0.5, 0.5, 0.4123]]}}, "notes_on_the_results": {"notes": ["No lower state came from starting with parallel or opposed spins."]}, "run_times": {"relaxation_and_ground_state": ["The learned potential PET-MAD, first guess at the structure, which DFT may not use (14 atoms): 13 s on 4 vCPUs (AMD EPYC).", "r²SCAN single point, 7 runs (14 atoms): from 18 s (112 k-points, light settings) to 34 s (112 k-points, spin-polarised, light settings) on 4 vCPUs (AMD EPYC), summing to 2.9 min.", "r²SCAN single point, 5 runs: from 12 s (14 atoms, 288 k-points) to 37 s (28 atoms, 64 k-points, spin-polarised, light settings) on 16 vCPUs (AMD EPYC), summing to 1.9 min.", "r²SCAN relaxation, 2 runs (14 atoms): 14 s (140 k-points, 4 steps) and 19 s (288 k-points, 3 steps) on 16 vCPUs (AMD EPYC).", "r²SCAN single point with band energies (14 atoms, 168 k-points, bands at 174 k-points): 21 s on 16 vCPUs (AMD EPYC).", "Together these used 57 vCPU-minutes."]}}